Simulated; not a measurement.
{"formula": "CrMnRuGe", "space_group": "F-43m", "property": "magnetic ground state among collinear orders", "method": {"name": "r²SCAN", "program": "dft", "known_error": "On metals of V to Ni other than oxides and halides in our tests, it told rightly whether a magnet has a net moment or is an antiferromagnet in 82 of 96, made strong magnets' net moments 14% too large on average, and gave moments to 13 of 22 that have no magnetic order. Its competing phases and elements may have used any of our builds. Put on one zero, their energies agreed within 0.13 meV per atom in nine of ten, but about one magnetic run in fifty ended in another state."}, "notes": ["The moments are spins alone, and a site's is that within a sphere whose radius is about 0.4 of its atom's shortest bond.", "The polarisation is averaged over about 0.1 eV.", "Moments that are too large can reverse the polarisation's sign, as they do in iron.", "In our tests r²SCAN made most magnetic metals' net moments too large, a few by over half. A weak moment can be several times too large, and even a large one may not be real."], "caution": "Some of these results are doubtful; see the notes after them.", "values": {"magnetic_order": "ferrimagnetic", "kind_of_order_is_decided_in_this_method": true, "net_moment_μB_per_formula_unit": 1.03, "magnetisation_T": 0.22, "site_moments_μB": {"Cr": -2.73, "Mn": 3.59, "Ru": 0.2, "Ge": 0.07}, "spin_polarisation_at_fermi_level_percent": 91, "list_of_orders": [{"order": "the ground state's order (spins opposed in all of the Cr–Mn pairs at 2.63 Å, none of the Cr–Cr pairs at 4.29 Å and none of the Mn–Mn pairs at 4.29 Å)", "energy_meV_per_magnetic_atom": -351}, {"order": "spins opposed in 3/4 of the Cr–Mn pairs at 2.63 Å, half of the Cr–Cr pairs at 4.29 Å and half of the Mn–Mn pairs at 4.29 Å", "energy_meV_per_magnetic_atom": -208}, {"order": "spins opposed in half of the Cr–Mn pairs at 2.63 Å, none of the Cr–Cr pairs at 4.29 Å and 2/3 of the Mn–Mn pairs at 4.29 Å", "energy_meV_per_magnetic_atom": -168}, {"order": "parallel spins", "energy_meV_per_magnetic_atom": 0}]}, "structure": {"cell": {"a": 5.999}, "sites": [["Cr", "4a", 0, 0, 0], ["Mn", "4c", 0.25, 0.25, 0.25], ["Ru", "4b", 0.5, 0.5, 0.5], ["Ge", "4d", 0.75, 0.75, 0.75]], "relaxed_in": "r²SCAN", "starting_structure": "a calculated one from the Open Quantum Materials Database"}, "ground_state": {"method": "r²SCAN", "program": "dft", "energy_above_hull_meV_per_atom": 0}, "notes_on_the_results": {"notes": ["By their coarse meshes of k-points, the list's energies can be several meV off.", "Spins are opposed in all of the Cr–Mn pairs at 2.60 Å.", "This is the lowest state found from eight collinear starts. The list's distances and energies, per Cr or Mn atom, are from rougher runs with fewer k-points, on the structure relaxed from parallel spins. With the two compared states relaxed and with the full k-points, this state lies 365 meV per Cr or Mn atom below parallel spins. The list leaves out further states, from −139 up."]}}